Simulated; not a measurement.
{"formula": "Na2LiTaSe4", "space_group": "P-42m", "property": "electric field gradients and quadrupole couplings", "method": {"name": "r²SCAN+rVV10", "program": "dft", "known_error": "In our tests on 74 crystals, 83 quadrupole couplings of various elements lay typically 10% from the measured ones, and within 25% four times in five, though small ones can be far off."}, "notes": ["The gradients are for atoms at rest. Vzz is the tensor's principal value of largest size. A coupling is the size of eQVzz/h, for the isotope's tabulated quadrupole moment Q (Stone, IAEA, INDC(NDS)-0833, 2021).", "Spin–orbit coupling is left out, which can move the gradients at and beside Ta. In our tests it moved some heavy elements' by next to nothing, and Bi's in Bi₂Se₃ by over half.", "The remaining notes are on the crystal's structure and ground state.", "The gap in r²SCAN+rVV10 is typically 20 to 30% too narrow, by our tests."], "structure": {"cell": {"a": 7.032, "c": 6.249}, "sites": [["Na", "2e", 0.5, 0, 0], ["Li", "1b", 0.5, 0.5, 0.5], ["Ta", "1d", 0.5, 0.5, 0], ["Se", "4n", 0.305, 0.305, 0.2273]], "relaxed_in": "r²SCAN+rVV10", "starting_structure": "a calculated one from the Open Quantum Materials Database"}, "values": {"sites": {"Na": {"Vzz_1e21_V_per_m2": -1.0, "asymmetry": 0.16, "Vzz_axis": "at right angles to c", "isotope": "23Na", "quadrupole_coupling_size_MHz": 2.52, "highest_NQR_line_MHz": 1.27}, "Li": {"Vzz_1e21_V_per_m2": -0.044, "asymmetry": 0.0, "isotope": "7Li", "quadrupole_coupling_size_MHz": 0.043, "highest_NQR_line_MHz": 0.021}, "Ta": {"Vzz_1e21_V_per_m2": -3.58, "asymmetry": 0.0, "isotope": "181Ta", "quadrupole_coupling_size_MHz": 274, "highest_NQR_line_MHz": 58.8}, "Se": {"Vzz_1e21_V_per_m2": 1.14, "asymmetry": 0.18}}}, "ground_state": {"method": "r²SCAN+rVV10", "program": "dft", "energy_above_hull_meV_per_atom": 83, "magnetic_order": "none"}, "run_times": {"this_property": ["r²SCAN+rVV10 single point with electric field gradients (8 atoms, 128 k-points): 33 s on 4 vCPUs (Intel Xeon)."]}}